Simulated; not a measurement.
{"formula": "AgMnSnSe4", "space_group": "Imma", "property": "Bader charges", "method": {"name": "r²SCAN, with Bader's analysis of the density", "program": "our DFT code", "known_error": "In our tests on over 100 crystals, our DFT code's and VASP's mean charges of an element differed by 0.01 e in the median, and by about 0.3 e at most, in perchlorates, where our DFT code's match a calculation with all the electrons."}, "notes": ["A Bader charge is not an oxidation state: in a salt it's usually smaller, and in an alloy it also counts how the atoms share the space.", "Our own script averages the atoms' charges, and gives any maximum of the density on a bond between two like atoms of a non-metal or metalloid to those atoms.", "Electrons between the atoms, as in an electride, count as an atom's unless the density has a maximum there.", "The values leave out spin–orbit coupling.", "The remaining notes are on the crystal's structure and ground state.", "Without a U, r²SCAN can turn an insulating sulfide or selenide with moments into a metal, as r²SCAN did GaV₄S₈ in our tests, though most such metals had no gap in HSE06 either.", "r²SCAN can give a metal moments that are too large, or that the real one lacks, and can choose the wrong order."], "values": {"mean_charges_e": {"Ag": 0.35, "Mn": 1.2, "Sn": 1.36, "Se": -0.73}, "mean_basin_volumes_Å3": {"Ag": 23.5, "Mn": 11.7, "Sn": 17.5, "Se": 29.4}}, "structure": {"cell": {"a": 7.796, "b": 8.001, "c": 10.918}, "sites": [["Ag", "4e", 0, 0.25, 0.6419], ["Mn", "4c", 0.25, 0.25, 0.25], ["Sn", "4a", 0, 0, 0], ["Se", "8h", 0, 0.0304, 0.2452], ["Se", "8i", 0.2399, 0.25, 0.0118]], "relaxed_in": "r²SCAN", "starting_structure": "a calculated one from the Alexandria database"}, "ground_state": {"method": "r²SCAN", "program": "our DFT code", "energy_above_hull_meV_per_atom": 10, "magnetic_order": "ferromagnetic"}, "run_times": {"this_property": ["Our DFT code, r²SCAN single point with Bader charges (14 atoms, 288 k-points, spin-polarised): 59 s on 16 vCPUs (AMD EPYC)."]}}